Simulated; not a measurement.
{"formula": "Ba2AlTeO6", "space_group": "R-3m", "property": "relaxed structure and formation energy", "method": {"name": "r²SCAN", "program": "dft", "known_error": "On oxides and halides in our tests, it missed measured formation enthalpies by 0.07 eV per atom and volumes by 1% on average. Its competing phases and elements may have used any of our builds. Put on one zero, their energies agreed within 0.13 meV per atom in nine of ten, but about one magnetic run in fifty ended in another state."}, "notes": ["A learned potential took the relaxation's first steps, and DFT finished it. No distortion of lower symmetry was looked for, except any that an order of spins or orbitals brings, so the crystal may be unstable against one.", "The values with spin–orbit coupling rest on a further run, with no atom moved. All the others leave it out.", "The hull is built from a list of measured and predicted phases of these elements, in the same method. Most of those were relaxed by a learned potential and then loosely by DFT, which in a few left the potential's cell as it was.", "A label such as Ba1 counts that element's sites, in the structure's order.", "The formation energy is relative to bcc Ba, fcc Al, trigonal Te and O₂ molecules.", "Our list of phases has no other structure of this formula, so none was compared.", "The gap in r²SCAN is typically 20 to 30% too narrow, by our tests."], "values": {"formation_energy_eV_per_atom": -2.505, "energy_above_hull_meV_per_atom": 102, "cohesive_energy_eV_per_atom": 5.2, "band_gap_eV": 2.76, "gap_is_direct": false, "least_direct_gap_eV": 3.19, "density_g_per_cm3": 6.13, "volume_Å3_per_atom": 14.22, "magnetic_order": "none", "formation_energy_with_spin_orbit_eV_per_atom": -2.498, "band_gap_with_spin_orbit_eV": 2.76, "least_direct_gap_with_spin_orbit_eV": 3.18, "dimensions_of_bonding": 3, "is_polar": false, "nearest_neighbours_Å": {"Al–O": 1.81, "Te–O": 1.92, "Ba–O": 2.91}, "neighbours": {"Ba1 and Ba2": "12 O at 2.91 to 3.11 Å", "Al": "6 O (3 at 1.81 and 3 at 2.14 Å) [AlO₆ octahedron, uneven bonds, angles 75 to 101°]", "Te1": "6 O at 2.17 Å [TeO₆ octahedron]", "Te2": "6 O at 1.92 Å [TeO₆ octahedron, angles 85 to 95°]", "O1": "1 Te at 1.92 Å, 1 Al at 2.14 Å (Te–O–Al 84°) and 4 Ba (1 at 2.91, 2 at 2.93 and 1 at 3.06 Å)", "O2": "1 Al at 1.81 Å, 1 Te at 2.17 Å (Al–O–Te 171°) and 4 Ba (3 at 2.92 and 1 at 3.11 Å)"}, "shortest_distances_of_other_pairs_Å": {"Ba–Al": 3.44}, "lowest_mixture_of_other_formulas": [{"formula": "BaAl2O4", "space_group": "P6_3", "share_of_atoms": 0.35, "formation_energy_eV_per_atom": -3.326, "structure_is_from": "the Materials Project"}, {"formula": "BaTeO3", "space_group": "P2_1/m", "share_of_atoms": 0.25, "formation_energy_eV_per_atom": -2.097, "structure_is_from": "the Materials Project"}, {"formula": "Ba3Te2O9", "space_group": "P6_3/mmc", "share_of_atoms": 0.233, "formation_energy_eV_per_atom": -2.157, "structure_is_from": "the Materials Project"}, {"formula": "Ba3TeO6", "space_group": "P-1", "share_of_atoms": 0.167, "formation_energy_eV_per_atom": -2.497, "structure_is_by_analogy": true}], "energy_above_that_mixture_meV_per_atom": 102}, "structure": {"cell": {"a": 5.839, "c": 28.908}, "sites": [["Ba", "6c", 0, 0, 0.1246], ["Ba", "6c", 0, 0, 0.2854], ["Al", "6c", 0, 0, 0.4056], ["Te", "3a", 0, 0, 0], ["Te", "3b", 0, 0, 0.5], ["O", "18h", 0.1479, 0.8521, 0.4583], ["O", "18h", 0.16, 0.84, 0.6227]], "relaxed_in": "r²SCAN", "before_relaxation": {"source": "a calculated one from the Alexandria database", "space_group": "R-3m", "cell": {"a": 5.902, "c": 29.223}, "sites": [["Ba", "6c", 0, 0, 0.1244], ["Ba", "6c", 0, 0, 0.2859], ["Al", "6c", 0, 0, 0.4055], ["Te", "3a", 0, 0, 0], ["Te", "3b", 0, 0, 0.5], ["O", "18h", 0.1481, 0.8519, 0.4581], ["O", "18h", 0.1601, 0.8399, 0.6229]]}}, "notes_on_the_results": {"notes": ["Through its 12 O, Ba1 shares faces with 7 Ba, 3 Al and 4 Te, and corners with 9 Ba and 3 Al. Through its 12 O, Ba2 shares faces with 7 Ba, 4 Al and 3 Te, and corners with 9 Ba and 3 Te. Through its 6 O, Al shares faces with 7 Ba and 1 Te, and corners with 3 Ba and 3 Te. Through its 6 O, Te1 shares faces with 8 Ba, and corners with 6 Al. Through its 6 O, Te2 shares faces with 6 Ba and 2 Al, and corners with 6 Ba.", "No moments survive from a start with parallel spins.", "The band gap is indirect, from a point near k = (0.32, 0.32, 0) to Γ. The least direct gap lies at the zone-boundary point k = (0.5, 0, 0.5). Here k is in the reciprocal axes of the conventional cell."]}, "run_times": {"relaxation_and_ground_state": ["The learned potential PET-MAD, first guess at the structure, which DFT may not use (20 atoms): 11 s on 4 vCPUs (AMD EPYC).", "r²SCAN single point, 3 runs (20 atoms): from 9 s (25 k-points) to 21 s (196 k-points) on 4 vCPUs (AMD EPYC), summing to 45 s.", "r²SCAN relaxation (20 atoms, 32 k-points, 7 steps): 23 s on 4 vCPUs (AMD EPYC).", "r²SCAN single point with band energies (20 atoms, 32 k-points, bands at 40 k-points): 9 s on 16 vCPUs (AMD EPYC).", "r²SCAN single point with band energies, 2 runs (20 atoms, 32 k-points): 12 s (bands at 8 k-points) and 16 s (bands at 25 k-points) on 4 vCPUs (AMD EPYC).", "r²SCAN+SOC single point with band energies (20 atoms, 25 k-points, bands at 10 k-points): 10 s on 16 vCPUs (AMD EPYC).", "Together these used 12 vCPU-minutes."]}}